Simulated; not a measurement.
{"formula": "Sc2VO4(AsO4)", "space_group": "I-4m2", "property": "large polarons", "method": {"name": "r²SCAN, by Fröhlich's model and Feynman's solution of it, from the band masses, the Born charges and the vibrations at Γ", "program": "dft", "known_error": "In our tests on six simple semiconductors and halides, the electrons' coupling lay within 20% of the value that follows from measurements in five (listed by Devreese, arXiv:cond-mat/0004497) and was half of it in CuCl (whose measured phonon we took from memory), and holes, edges of d or f bands and compounds of Pb, Bi or Po weren't tested."}, "notes": ["Spin–orbit coupling is left out. Where an edge is made of the levels of As, other than s levels, it can change that carrier's mass severalfold, and the other values change with the mass.", "Masses are in electron masses, at the polar phonons' energy from each band edge, and α is the Fröhlich coupling. The model leaves out short-range forces, which can trap a carrier whatever its α.", "The remaining notes are on the crystal's structure and ground state.", "In our tests on thirteen oxides of pentavalent V, the gap in r²SCAN was from 13% narrower than the measured one to 30% wider, and more often wider."], "caution": "Some of these results are doubtful; see the notes after them.", "values": {"electron_frohlich_coupling": 3.24, "electron_polaron_binding_meV": 246, "electron_polaron_mass_m_e": 4.0, "hole_frohlich_coupling": 4.68, "hole_polaron_binding_meV": 363, "hole_polaron_mass_m_e": 15, "mean_longitudinal_polar_phonon_meV": 73}, "structure": {"cell": {"a": 6.753, "c": 6.119}, "sites": [["Sc", "2a", 0, 0, 0], ["Sc", "2c", 0, 0.5, 0.25], ["V", "2b", 0, 0, 0.5], ["As", "2d", 0, 0.5, 0.75], ["O", "8i", 0.1915, 0, 0.6806], ["O", "8i", 0.3123, 0, 0.0687]], "relaxed_in": "r²SCAN", "starting_structure": "a calculated one, made by putting other elements into a structure from the Materials Project or the Crystallography Open Database and relaxing it with the learned potential PET-OMat"}, "ground_state": {"method": "r²SCAN", "program": "dft", "energy_above_hull_meV_per_atom": 1, "magnetic_order": "none"}, "notes_on_the_results": {"notes": ["ε∞ is 4.24 and ε₀ is 14.8, and 1/ε∞ − 1/ε₀, as a mean over directions, is 0.168. The longitudinal polar modes that screen most lie between 47 and 119 meV.", "Electrons, at Γ: the conductivity mass is 2.0, and α uses ⟨√m⟩² = 1.9. Summed over the polar modes, α is 3.24, and with a mean phonon of 73 meV the length √(ħ/2mω) is 5.3 Å. The polaron is bound by 246 meV, and its mass is 4.0. So heavy a carrier, with so short a length, may really be a small polaron, which this model doesn't describe.", "Holes, at Γ: the conductivity mass is 3.9, and α uses ⟨√m⟩² = 4.0. Summed over the polar modes, α is 4.68, and with a mean phonon of 72 meV the length √(ħ/2mω) is 3.6 Å. The polaron is bound by 363 meV, and its mass is 15. With the band's anisotropy, the coupling adds to the polaron's mass, to first order, as α = 5.21 would in a round band. So heavy a carrier, with so short a length, may really be a small polaron, which this model doesn't describe.", "Each band within 0.12 eV of an edge is calculated out to 0.4 Å⁻¹ from it, and interpolated smoothly between the calculated directions. The conductivity mass is from the carriers' mean squared speed in those bands, by Boltzmann's weights. Their kT is set to two fifths of the phonons' energy, so that a parabolic band's current would be carried at that energy.", "For the coupling and the range of masses, a band is taken as a parabola in each direction, which understates α and the polaron's mass where it flattens further out. Where it doesn't reach the phonons' energy, the parabola is fitted where it comes nearest to that, and is rough. In the coupling, a split-off band counts by its Boltzmann factor at 300 K, or is left out if it's over 0.04 eV away and flat in some direction. A polaron's mass is the conductivity mass times the factor that Feynman's whole solution gives for the ellipsoid that best fits its band."]}, "run_times": {"this_property": ["r²SCAN DFPT Γ-point phonons, permittivity and Born charges with their ground state (12 atoms, 4×4×4 k-mesh, further k-points of its own for the field's response): 20 s on 16 vCPUs (AMD EPYC).", "r²SCAN single point with band energies (12 atoms, 4×4×4 k-mesh, bands at 49 k-points): 15 s on 4 vCPUs (AMD EPYC).", "Together these used 6.3 vCPU-minutes."]}}